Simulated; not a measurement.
{"formula": "Ga3Al2", "space_group": "Fdd2", "property": "plasma frequency and Fermi velocity", "method": {"name": "r²SCAN", "program": "The DFT code and BoltzTraP2 26.3.1", "known_error": "In our tests on 28 metals, its plasma frequencies missed the measured ones by 13% in the median and were mostly too high, most of all in the magnets Fe and FeSn, at 1.7 and 2.6 times the measured."}, "notes": ["BoltzTraP2 interpolated the bands from 1382 irreducible k-points. The sums over the Fermi surface are at 300 K, without spin–orbit coupling. The plasma frequency is Drude's, unscreened. All electrons are taken to have one mean free path λ, which isn't calculated. Correlations that make electrons heavier are left out.", "The remaining notes are on the crystal's structure and ground state.", "Another structure of this formula, one from Alexandria in space group P1, lies 5 meV per atom below the crystal."], "structure": {"cell": {"a": 5.917, "b": 13.453, "c": 8.76}, "sites": [["Ga", "8a", 0, 0, 0], ["Ga", "16b", 0.055, 0.0992, 0.5985], ["Al", "16b", 0.0501, 0.3032, 0.5304]], "relaxed_in": "r²SCAN", "starting_structure": "a calculated one from the Alexandria database"}, "values": {"plasma_frequency_eV": 9.22, "rms_fermi_velocity_1e5_m_per_s": 12.6, "resistivity_times_mean_free_path_1e-16_ohm_m2": 7.68, "lowest_plasma_frequency_eV": 9.06, "highest_plasma_frequency_eV": 9.53, "resistivity_times_mean_free_path_along_best_axis_1e-16_ohm_m2": 7.44, "resistivity_times_mean_free_path_along_worst_axis_1e-16_ohm_m2": 7.86}, "ground_state": {"method": "r²SCAN", "program": "dft", "energy_above_hull_meV_per_atom": 121, "magnetic_order": "none"}, "notes_on_the_results": {"notes": ["The plasma frequency is 9.53 eV along b, 9.08 along a and 9.06 along c, with a root mean square of 9.22. On their own k-mesh, these sums have 0.36 states per eV and atom at the Fermi level.", "The resistivity times λ is 7.44 × 10⁻¹⁶ Ω m² along b, 7.75 along a and 7.86 along c, with a harmonic mean of 7.68."]}, "run_times": {"this_property": ["r²SCAN single point with band energies, 7 runs (10 atoms, 252 k-points): from 10 s (bands at 96 k-points) to 43 s (bands at 1,382 k-points) on 16 vCPUs, summing to 2.6 min.", "BoltzTraP2, band interpolation and Boltzmann transport, 4 runs (10 atoms, 10 bands): from 19 s (593 irreducible k-points) to 21 s (1,382 irreducible k-points) on 4 vCPUs (Intel Xeon), summing to 81 s.", "Together these used 47 vCPU-minutes."]}}